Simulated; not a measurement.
{"formula": "Cu2B2Se3S", "space_group": "C2", "property": "Seebeck coefficient against doping and temperature", "of": {"carriers": "electrons"}, "method": {"name": "Boltzmann equation at a constant relaxation time, on HSE06's bands with spin–orbit coupling, as our own script fitted them to its levels and r²SCAN's", "program": "The DFT code and BoltzTraP2 26.3.1", "known_error": "In our only tests with gaps over 1 eV in r²SCAN, on three oxides and TiCoSb, whose gaps reach 2.2 eV, it fell short of all 14 measured coefficients, typically by a third."}, "notes": ["BoltzTraP2 interpolated the bands from 375 k-points that symmetry leaves distinct, and misses further points near the edges by about 1 meV.", "Each mass is that of one parabolic band with as many electrons and the same conductivity or Seebeck coefficient.", "The values without an axis are for grains of all orientations side by side. In so low a symmetry the axes are the conductivity's principal ones, which are found anew at each doping and temperature.", "While one sign of carrier conducts, the coefficient depends on how the relaxation time changes with energy, and not on its length. The second set of values has scattering in proportion to the density of states, which in doped crystals missed measurements by more, nearly always falling short, and sometimes had the wrong sign.", "Doping only moves the Fermi level in the static crystal's bands, which is crude at 10²¹ per cm³. Phonon drag and polarons are left out, and whether the crystal can be so doped or so heated isn't calculated.", "The remaining notes are on the crystal's structure and ground state.", "r²SCAN puts Cu's and Ag's filled d levels too high, so such a compound's gap is typically 0.6 to 1.1 eV too narrow, and can close."], "values": {"net_doping_per_cm3": [1e+18, 1e+19, 1e+20, 1e+21], "seebeck_coefficient_microvolt_per_K": {"300 K": [-381, -193, -74, -34], "600 K": [-491, -299, -149, -64], "900 K": [-576, -381, -211, -92]}, "seebeck_coefficient_with_scattering_by_density_of_states_microvolt_per_K": {"300 K": [-330, -148, -16, -6], "600 K": [-417, -223, -61, -14], "900 K": [-474, -279, -105, -23]}, "seebeck_coefficient_by_axis_microvolt_per_K": {"best conducting": {"300 K": [-380, -192, -72, -29], "600 K": [-489, -296, -146, -56], "900 K": [-571, -376, -205, -105]}, "second": {"300 K": [-381, -192, -68, -40], "600 K": [-485, -292, -139, -76], "900 K": [-564, -369, -199, -82]}, "third": {"300 K": [-383, -196, -85, -33], "600 K": [-506, -314, -168, -61], "900 K": [-600, -406, -234, -87]}}, "conductivity_over_relaxation_time_1e18_per_ohm_m_s": {"300 K": [0.068, 0.68, 6.3, 57], "600 K": [0.066, 0.65, 6.3, 54], "900 K": [0.063, 0.62, 6.0, 51]}, "conductivity_over_relaxation_time_by_axis_1e18_per_ohm_m_s": {"best conducting": {"300 K": [0.079, 0.78, 7.2, 60], "600 K": [0.075, 0.75, 7.0, 56], "900 K": [0.07, 0.7, 6.7, 54]}, "second": {"300 K": [0.079, 0.78, 7.1, 57], "600 K": [0.074, 0.74, 6.7, 56], "900 K": [0.068, 0.67, 6.3, 53]}, "third": {"300 K": [0.047, 0.46, 4.7, 54], "600 K": [0.047, 0.47, 5.0, 51], "900 K": [0.05, 0.5, 5.1, 48]}}, "fermi_level_above_the_conduction_band_bottom_eV": {"300 K": [-0.05, 0.02, 0.17, 0.47], "600 K": [-0.16, -0.03, 0.15, 0.46], "900 K": [-0.29, -0.11, 0.1, 0.44]}, "conductivity_mass_in_electron_masses": {"300 K": [0.41, 0.42, 0.44, 0.5], "600 K": [0.43, 0.43, 0.45, 0.52], "900 K": [0.45, 0.45, 0.47, 0.55]}, "seebeck_mass_in_electron_masses": {"300 K": [0.42, 0.42, 0.55, 1.1], "600 K": [0.49, 0.5, 0.65, 1.1], "900 K": [0.63, 0.65, 0.76, 1.1]}, "highest_power_factor_over_relaxation_time_1e10_W_per_m_K2_s": {"300 K": 7.2, "600 K": 24, "900 K": 45}, "doping_at_that_power_factor_per_cm3": {"300 K": 7e+20, "600 K": 7e+20, "900 K": 7e+20}, "seebeck_coefficient_at_that_power_factor_microvolt_per_K": {"300 K": -41, "600 K": -80, "900 K": -108}, "with_a_coefficient_of_at_least_100_microvolt_per_K": {"highest_power_factor_over_relaxation_time_1e10_W_per_m_K2_s": {"300 K": 2.8, "600 K": 22}, "doping_at_that_power_factor_per_cm3": {"300 K": 4e+19, "600 K": 4e+20}, "seebeck_coefficient_at_that_power_factor_microvolt_per_K": {"300 K": -100, "600 K": -101}}, "gap_of_these_bands_eV": 2.33}, "structure": {"cell": {"a": 10.737, "b": 5.263, "c": 5.166, "beta": 117.81}, "sites": [["Cu", "4c", 0.1166, 0, 0.8531], ["B", "4c", 0.1214, 0.4779, 0.3818], ["Se", "2a", 0, 0.6847, 0], ["Se", "4c", 0.2494, 0.233, 0.2929], ["S", "2b", 0, 0.29, 0.5]], "relaxed_in": "r²SCAN", "starting_structure": "a calculated one from the Open Quantum Materials Database"}, "ground_state": {"method": "r²SCAN", "program": "dft", "energy_above_hull_meV_per_atom": 43, "magnetic_order": "none"}, "notes_on_the_results": {"notes": ["The bands are r²SCAN's, corrected by a fit to HSE06's own levels at 50 k-points. Near the edges the fit misses a point that is left out of it by about 4 meV, on average.", "The bands have a gap of 2.33 eV, against a gap of 1.65 eV in r²SCAN with spin–orbit coupling.", "Within 0.3 eV of their bottom, the conduction bands have minima at Γ (one valley) and at a point near k = (1.21, 0, −0.23) (2 valleys, 0.19 eV higher). Here k is in the reciprocal axes of the conventional cell. Valleys with a barrier of under 15 meV between them count as one.", "The highest power factor is sought among the dopings of 10¹⁷ to 10²¹ per cm³ that give the coefficient the carriers' own sign, and leave the Fermi level within 0.5 eV of the gap. At 300 and 600 K its coefficient is under 100 μV/K in size, so the carriers' own conduction of heat would leave a poor thermoelectric."]}, "run_times": {"this_property": ["r²SCAN+SOC single point with band energies, 6 runs (8 atoms, 72 k-points): from 11 s (bands at 15 k-points) to 31 s (bands at 137 k-points) on 16 vCPUs (AMD EPYC), summing to 2.0 min.", "r²SCAN+SOC single point with band energies (8 atoms, 72 k-points, bands at 5 k-points): 27 s on 4 vCPUs (AMD EPYC).", "Gaussian-process model of a hybrid's correction to the bands, 3 runs: 2 to 3 s each on 4 vCPUs (Intel Xeon), summing to 7 s.", "HSE06+SOC single point with band energies, 2 runs (8 atoms, 30 k-points, light settings): 89 s (bands at 17 k-points) and 1.8 min (bands at 21 k-points) on 16 vCPUs (AMD EPYC).", "BoltzTraP2, band interpolation and Boltzmann transport (8 atoms, 14 bands, 375 irreducible k-points): 34 s on 4 vCPUs (Intel Xeon).", "BoltzTraP2, band interpolation and search for valleys (8 atoms, 14 bands, 375 irreducible k-points): 25 s on 4 vCPUs (Intel Xeon).", "Together these used 90 vCPU-minutes."]}}